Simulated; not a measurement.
{"material": "amorphous TiO₂", "defect": "Ba in place of Ti", "method": "These results are calculated by density functional theory, in the hybrid HSE06 unless a key names another functional. The film is modelled by 6 periodic cells, with no surface, which were chosen from 8 for a low energy and a wide gap. First the learned potential PET-MAD-S 1.6 quenched them from the melt at about 50 K/ps, with springs to keep hot anions from pairing. r²SCAN then aged each by keeping whichever of over 100 local disturbances lowered it, and r²SCAN+rVV10 relaxed it to zero stress. Plain r²SCAN then relaxed its atoms once more. Each site is a random Ti atom of a cell. The film only relaxes about the defect, and isn't melted or annealed with it, so an impurity that was there during growth may be bonded otherwise. Our plane-wave PAW DFT code relaxed each charge at fixed volume and spin, first in r²SCAN (500 eV) from distorted starts and from the neighbouring charges' structures, and then in HSE06 (450 eV) from the best of those, at Γ. Spin–orbit coupling and zero-point motion are left out. Charged cells have Kumagai and Oba's correction, and vertical levels that of Gake et al., both in our own code, with the film's dielectric constants from perturbation theory in r²SCAN, at Γ in one to three of its cells.", "known_error": "In our tests, mostly on vacancies, H and main-group guests in oxides and nitrides, a site's thermodynamic level in HSE06 moved by 0.05 eV in VASP at the same structures (root mean square), by 0.2 in a cell four times as large, and by 0.2 with 60% more starts, which moved a mean of six sites by 0.1. Most hardly moved, and a few by 1 eV or more. Those starts moved HSE06's vertical levels by 0.4 eV, and formation energies in both HSE06 and r²SCAN by 0.2, apart from two sites in Si₃N₄. Where we compared them, HSE06's gaps of such cells lay from about 1.5 eV under measured ones (SiO₂ and AlN) to about 1 over (Nb₂O₅), so whether a level near an edge is in a real film's gap isn't settled.", "check_against_measurements": "In HSE06, eleven vertical levels in amorphous oxides were 0.9 eV from measured absorption, photoemission and detrapping energies (root mean square), which misses our bar of 0.6, though an absorption also has the attraction that these leave out. The error in a change was 1.2 eV, against 2.1 for predicting none. HSE06's thermodynamic levels in two silicate glasses failed against redox potentials in melts: under 80% of pairs were in order, and changes were worse than predicting none. A melt compensates each charge and these cells don't, and the errors follow the defect's charge, by about 1 eV for each unit.", "definitions": "A level is the Fermi level at which two relaxed charges are equal in energy, whatever barrier lies between them. A vertical level keeps the atoms of its first charge, and has no attraction between electron and hole. Each method's edges are its own highest filled and lowest empty levels of the same cell with nothing added. They can be tail states, and they and the film's own traps can lie on the miscoordinated atoms that a fast quench leaves. U is the level at which a charge gains an electron less that at which it loses one. It is given only at sites where every carrier is on or beside the defect, and the spin on the Ba changes in both steps with no bond between anions made or broken, so its mean needn't be the difference of the mean levels. A carrier counts as spread if under about half of it lies in a sphere of 15 atoms' volume. So small a cell can't hold a shallow, hydrogen-like state. A state with no unpaired electron is spin-restricted. Each method has its own state of each charge, which is the lowest that it found, except that one with a spread carrier has to be 0.7 eV lower to count, and one with a carrier trapped elsewhere 0.5 eV. Charges that weren't tried can be lower, as the film itself can trap further carriers. A bond is any contact within 0.45 Å of the covalent radii's sum that no third atom bridges at over 80°. Formation energies have the Fermi level at the method's own valence edge, and exchange atoms with bcc Ba and ω-Ti. They leave out what the glass itself gained, where undoing the defect shows a gain. If the Ba held all the change, its formal valence would be the charge plus 4. An atom's spin or share is that in its Voronoi cell.", "charges_tried": ["0", "−1", "−2"], "site": "2 of 6", "place_angstrom": [6.54, 4.63, 6.6], "bonds_of_the_Ti_that_was_there_in_r2scan": "O at 1.82, O at 1.90, O at 1.96, O at 2.00, O at 2.02, O at 2.11 Å", "the_host_cells_atoms_by_number_of_bonds_in_r2scan": {"O": {"2": 16, "3": 46, "4": 10}, "Ti": {"5": 8, "6": 26, "7": 2}}, "structure_before_relaxing_made_from_the_r2scan_host": {"lattice_angstrom": [[10.793, -0.065, -0.27], [-0.067, 10.968, -0.284], [-0.276, -0.288, 10.715]], "positions_angstrom": {"O1": [7.68, 6.9, 1.8], "O2": [7.91, 8.21, 5.47], "O3": [10.62, 1.47, -0.19], "O4": [2.48, 8.18, 9.56], "O5": [7.06, 0.1, 5.81], "O6": [9.34, 9.24, 10.44], "O7": [0.48, 2.34, 2.52], "O8": [8.64, 2.74, 4.87], "O9": [9.69, 10.28, 5.7], "O10": [10.11, 0.92, 4.14], "O11": [2.57, 9.88, 7.36], "O12": [8.84, 8.46, 7.78], "O13": [8.07, 4.98, 10.7], "O14": [4.33, 8.24, 6.93], "O15": [4.32, 9.82, 9.29], "O16": [4.97, 2.05, 4.67], "O17": [9.86, 8.01, 3.84], "O18": [8.25, 10.81, 8.24], "O19": [2.88, 0.3, 4.16], "O20": [3.62, 3.24, 7.32], "O21": [2.43, 6.11, 8.13], "O22": [8.29, 9.58, 2.93], "O23": [10.29, 6.23, 5.7], "O24": [3.7, 8.66, 4.06], "O25": [3.19, 6.56, 1.28], "O26": [7.42, 1.4, 3.32], "O27": [0.3, 3.58, 5.52], "O28": [8.16, 3.48, 1.76], "O29": [2.38, 2.29, 10.95], "O30": [8.43, 4.74, 6.47], "O31": [6.6, 2.62, 6.76], "O32": [1.12, 6.57, 0.01], "O33": [5.7, 4.17, 8.3], "O34": [7.05, 7.51, 9.61], "O35": [1.03, 5.68, 3.93], "O36": [1.36, 1.11, 6.26], "O37": [6.39, 9.19, 7.71], "O38": [5.96, 7.65, 3.84], "O39": [5.81, 10.2, 2.46], "O40": [5.01, 2.38, 9.98], "O41": [9.69, 2.17, 7.36], "O42": [9.18, 0.67, 1.75], "O43": [7.97, 2.4, 9.58], "O44": [7.0, 10.34, -0.1], "O45": [4.77, 6.48, 9.31], "O46": [5.75, 0.61, 8.55], "O47": [2.72, 3.16, 4.46], "O48": [0.59, 8.34, 7.14], "O49": [8.39, 5.83, 3.86], "O50": [1.73, 4.38, 1.92], "O51": [5.93, 4.85, 0.42], "O52": [4.22, 0.58, 0.74], "O53": [0.42, 10.17, 2.49], "O54": [2.4, 7.18, 5.72], "O55": [1.58, -0.3, 0.36], "O56": [0.13, 0.1, 8.54], "O57": [4.55, 3.57, 2.22], "O58": [5.46, 7.79, 1.02], "O59": [10.3, 5.99, 1.4], "O60": [1.02, 9.45, 4.84], "O61": [9.71, 6.04, 8.53], "O62": [3.93, 5.65, 4.1], "O63": [3.25, 9.34, 1.69], "O64": [4.84, 5.87, 6.65], "O65": [3.21, 4.57, 9.9], "O66": [4.19, 0.79, 6.79], "O67": [9.92, 4.03, 3.16], "O68": [1.45, 7.81, 3.03], "O69": [10.62, 3.69, 10.07], "O70": [6.11, 4.32, 4.86], "O71": [7.11, 6.44, 7.26], "O72": [6.73, 1.64, 0.95], "Ti73": [6.8, 1.71, 5.08], "Ti74": [9.37, 1.26, 8.88], "Ti75": [3.12, 1.49, 5.43], "Ti76": [2.88, 6.72, -0.52], "Ti77": [1.0, 2.9, 0.78], "Ti78": [0.69, 7.38, 4.84], "Ti79": [9.46, 4.66, 4.98], "Ti80": [4.55, 10.14, 7.52], "Ti81": [5.34, 11.38, 10.14], "Ti82": [0.75, 10.3, 6.89], "Ti83": [3.88, 4.9, 8.06], "Ti84": [4.17, 7.09, 5.09], "Ti85": [10.0, 9.93, 3.7], "Ti86": [7.85, 7.73, 3.62], "Ti87": [5.73, 7.37, 8.01], "Ti88": [4.15, 3.65, 0.41], "Ti89": [9.19, 2.19, 3.0], "Ti90": [4.51, 3.84, 3.96], "Ti91": [1.5, 6.31, 1.97], "Ti92": [8.02, 9.75, 6.44], "Ti93": [3.15, 10.07, -0.01], "Ti94": [9.02, 6.75, 7.08], "Ti95": [10.62, 10.78, 0.53], "Ti96": [1.13, 3.84, 3.64], "Ti97": [7.22, 3.37, 0.14], "Ti98": [9.9, 5.3, 10.18], "Ti99": [4.94, 8.68, 2.54], "Ti100": [7.38, 0.04, 2.01], "Ti101": [5.18, 2.3, 7.91], "Ti102": [2.29, 7.95, 7.55], "Ti103": [6.54, 6.63, 0.21], "Ti104": [10.45, 1.89, 5.76], "Ti105": [2.18, 9.62, 3.31], "Ti106": [7.88, 9.18, 9.34], "Ti107": [8.73, 5.3, 2.02], "Ba108": [6.54, 4.63, 6.6]}}, "gap_in_hse06_ev": 4.27, "gap_in_r2scan_ev": 3.01, "levels": [{"charges": "0/−1", "above_valence_edge_in_hse06_ev": 2.47, "below_conduction_edge_in_hse06_ev": 1.8, "above_valence_edge_in_r2scan_ev": 1.58, "notes_on_hse06": ["Here the spin changes on the atoms beside the Ba, and hardly on the Ba itself."]}, {"charges": "−1/−2", "above_valence_edge_in_hse06_ev": 1.43, "below_conduction_edge_in_hse06_ev": 2.84, "above_valence_edge_in_r2scan_ev": 0.71, "notes_on_hse06": ["Here the spin changes on the atoms beside the Ba, and hardly on the Ba itself."]}, {"charges": "0/−2", "above_valence_edge_in_hse06_ev": 1.95, "below_conduction_edge_in_hse06_ev": 2.32, "above_valence_edge_in_r2scan_ev": 1.14}], "vertical_levels": [{"from_charge": "−1", "to_charge": "−2", "above_valence_edge_in_hse06_ev": 3.18, "below_conduction_edge_in_hse06_ev": 1.09}, {"from_charge": "−2", "to_charge": "−1", "above_valence_edge_in_hse06_ev": 0.12, "below_conduction_edge_in_hse06_ev": 4.15}], "states_in_hse06": [{"charge": "0", "unpaired_electrons": 0, "carriers": "on or beside the defect", "lowest_of_the_charges_tried_at_fermi_levels": "below 1.95 eV", "formation_energy_in_r2scan_ev": 5.16, "bonds_of_the_added_Ba": "O at 2.46, O at 2.56, O at 2.57, O at 2.62, O at 2.67, O at 2.67, O at 2.77, O at 2.85, O at 3.06 Å", "new_bonds_between_anions": ["O62–O70 at 1.44 Å"], "other_minima": [{"uncorrected_energy_over_this_in_hse06_ev": 0.33, "unpaired_electrons": 0}], "unpaired_electrons_tried_in_either_method": [0, 2], "starts": {"HSE06": 3, "r²SCAN": 20}, "largest_force_ev_per_angstrom": 0.036, "relaxed_positions_of_atoms_that_moved_over_0.15_angstrom": {"O2": [8.19, 8.02, 5.55], "O5": [6.89, -0.54, 5.89], "O6": [9.32, 9.44, 10.58], "O7": [0.85, 2.1, 2.29], "O8": [8.86, 3.01, 4.96], "O12": [8.9, 8.47, 7.93], "O13": [8.01, 4.83, 10.79], "O14": [4.49, 8.24, 6.87], "O16": [4.91, 2.37, 4.58], "O17": [9.94, 8.06, 3.66], "O20": [3.77, 3.14, 7.31], "O23": [10.55, 6.55, 5.67], "O26": [7.27, 1.32, 3.71], "O27": [0.49, 3.62, 5.47], "O28": [7.85, 3.55, 2.03], "O29": [2.32, 2.3, 10.52], "O30": [9.09, 4.94, 6.46], "O31": [6.6, 2.09, 6.58], "O34": [7.13, 7.48, 9.77], "O37": [6.47, 9.12, 7.9], "O38": [6.09, 7.81, 3.88], "O42": [9.07, 0.82, 1.92], "O43": [7.88, 2.32, 9.7], "O45": [4.93, 6.37, 9.29], "O46": [5.58, 0.6, 8.52], "O47": [2.57, 3.08, 4.34], "O48": [0.69, 8.5, 7.45], "O49": [8.54, 5.8, 3.9], "O50": [1.63, 4.34, 1.78], "O57": [4.18, 3.21, 1.94], "O61": [9.73, 6.17, 8.65], "O66": [4.44, 0.52, 6.25], "O67": [9.99, 3.88, 3.0], "O68": [1.52, 7.85, 2.84], "O70": [5.27, 5.22, 3.65], "O71": [7.27, 6.44, 7.32], "O72": [6.63, 1.6, 1.11], "Ti73": [6.15, 0.97, 5.29], "Ti77": [1.06, 2.88, 0.55], "Ti78": [0.76, 7.42, 4.59], "Ti79": [9.97, 4.89, 4.91], "Ti83": [4.06, 4.94, 7.99], "Ti84": [4.1, 7.28, 5.26], "Ti87": [5.93, 7.3, 8.03], "Ti88": [4.13, 3.59, 0.18], "Ti89": [8.83, 2.23, 3.27], "Ti90": [4.2, 3.68, 3.6], "Ti92": [8.17, 9.58, 6.54], "Ti95": [10.61, 10.96, 0.63], "Ti96": [1.03, 3.56, 3.35], "Ti101": [5.33, 2.42, 7.93], "Ti104": [10.4, 2.06, 5.74], "Ba108": [6.79, 4.49, 5.72]}}, {"charge": "−1", "unpaired_electrons": 1, "carriers": "on or beside the defect", "formation_energy_in_r2scan_ev": 6.74, "correction_included_in_hse06_ev": -0.11, "bonds_of_the_added_Ba": "O at 2.44, O at 2.56, O at 2.56, O at 2.59, O at 2.61, O at 2.71, O at 2.79, O at 2.90, O at 3.10 Å", "atoms_with_most_spin": [{"atom": "O70", "spin": 0.87, "from_the_added_atom_angstrom": 2.6, "bonds": "Ti at 1.89, Ba at 2.59 Å"}, {"atom": "O62", "spin": 0.12, "from_the_added_atom_angstrom": 3.3, "bonds": "Ti at 1.82, Ti at 1.90 Å"}], "other_minima": [{"uncorrected_energy_over_this_in_hse06_ev": 0.21, "unpaired_electrons": 1}, {"uncorrected_energy_over_this_in_hse06_ev": 0.28, "unpaired_electrons": 1}], "unpaired_electrons_tried_in_either_method": [1], "starts": {"HSE06": 5, "r²SCAN": 16}, "largest_force_ev_per_angstrom": 0.009, "relaxed_positions_of_atoms_that_moved_over_0.15_angstrom": {"O2": [8.19, 8.03, 5.55], "O5": [6.91, -0.5, 5.87], "O6": [9.32, 9.43, 10.56], "O7": [0.84, 2.11, 2.27], "O8": [8.87, 3.0, 4.96], "O11": [2.7, 9.97, 7.35], "O12": [8.91, 8.49, 7.92], "O13": [7.97, 4.87, 10.76], "O16": [4.87, 2.36, 4.6], "O17": [9.95, 8.07, 3.69], "O19": [2.87, 0.35, 3.96], "O20": [3.8, 3.18, 7.35], "O23": [10.55, 6.54, 5.67], "O26": [7.26, 1.34, 3.69], "O27": [0.51, 3.63, 5.48], "O28": [7.98, 3.48, 1.92], "O29": [2.28, 2.31, 10.49], "O30": [9.07, 4.95, 6.46], "O31": [6.6, 2.12, 6.58], "O34": [7.14, 7.49, 9.77], "O37": [6.47, 9.12, 7.87], "O38": [6.1, 7.74, 3.88], "O42": [9.06, 0.78, 1.91], "O43": [7.85, 2.32, 9.64], "O45": [4.95, 6.38, 9.31], "O46": [5.58, 0.6, 8.5], "O47": [2.59, 3.1, 4.3], "O48": [0.72, 8.52, 7.41], "O49": [8.58, 5.82, 3.89], "O50": [1.56, 4.36, 1.74], "O57": [4.04, 3.33, 1.95], "O61": [9.72, 6.17, 8.64], "O62": [4.06, 5.6, 4.21], "O66": [4.45, 0.49, 6.2], "O67": [10.0, 3.88, 3.03], "O68": [1.48, 7.85, 2.82], "O69": [10.51, 3.68, 9.94], "O70": [6.01, 4.59, 3.28], "O71": [7.28, 6.48, 7.33], "O72": [6.6, 1.61, 1.1], "Ti73": [6.14, 1.01, 5.28], "Ti75": [3.07, 1.48, 5.26], "Ti77": [1.03, 2.88, 0.54], "Ti78": [0.79, 7.41, 4.61], "Ti79": [9.98, 4.87, 4.92], "Ti83": [4.07, 4.95, 8.05], "Ti87": [5.89, 7.31, 7.99], "Ti88": [4.1, 3.59, 0.19], "Ti89": [8.86, 2.23, 3.27], "Ti90": [4.31, 3.83, 3.61], "Ti92": [8.17, 9.6, 6.52], "Ti95": [10.6, 10.95, 0.62], "Ti96": [1.06, 3.56, 3.34], "Ti101": [5.35, 2.44, 7.96], "Ti104": [10.45, 2.05, 5.74], "Ba108": [6.77, 4.53, 5.75]}}, {"charge": "−2", "unpaired_electrons": 0, "lowest_of_the_charges_tried_at_fermi_levels": "above 1.95 eV", "formation_energy_in_r2scan_ev": 7.45, "correction_included_in_hse06_ev": -0.15, "bonds_of_the_added_Ba": "O at 2.43, O at 2.52, O at 2.57, O at 2.57, O at 2.61, O at 2.74, O at 2.80, O at 2.87, O at 3.21 Å", "other_minima": [{"uncorrected_energy_over_this_in_hse06_ev": 0.16, "unpaired_electrons": 0}], "unpaired_electrons_tried_in_either_method": [0, 2], "starts": {"HSE06": 3, "r²SCAN": 11}, "largest_force_ev_per_angstrom": 0.022, "relaxed_positions_of_atoms_that_moved_over_0.15_angstrom": {"O2": [8.19, 8.02, 5.55], "O3": [10.47, 1.48, -0.24], "O5": [6.91, -0.51, 5.85], "O6": [9.31, 9.41, 10.54], "O7": [0.8, 2.13, 2.28], "O8": [8.88, 2.98, 4.97], "O11": [2.68, 9.99, 7.36], "O16": [4.82, 2.27, 4.59], "O17": [9.95, 8.05, 3.69], "O19": [2.85, 0.33, 3.9], "O20": [3.82, 3.18, 7.38], "O23": [10.55, 6.54, 5.67], "O26": [7.28, 1.34, 3.68], "O27": [0.52, 3.64, 5.52], "O29": [2.2, 2.29, 10.46], "O30": [9.05, 4.95, 6.48], "O31": [6.58, 2.13, 6.57], "O33": [5.84, 4.14, 8.35], "O34": [7.12, 7.51, 9.77], "O37": [6.46, 9.13, 7.87], "O42": [9.05, 0.74, 1.92], "O43": [7.8, 2.33, 9.57], "O45": [4.94, 6.39, 9.31], "O46": [5.57, 0.6, 8.48], "O47": [2.58, 3.06, 4.28], "O48": [0.71, 8.52, 7.4], "O49": [8.58, 5.81, 3.9], "O50": [1.53, 4.37, 1.72], "O57": [3.97, 3.41, 1.9], "O61": [9.71, 6.19, 8.64], "O66": [4.44, 0.43, 6.18], "O67": [10.01, 3.9, 3.09], "O68": [1.46, 7.85, 2.82], "O69": [10.45, 3.68, 9.93], "O70": [6.14, 4.26, 3.32], "O71": [7.26, 6.5, 7.34], "O72": [6.59, 1.63, 1.1], "Ti73": [6.12, 1.02, 5.26], "Ti75": [3.08, 1.47, 5.2], "Ti77": [0.96, 2.89, 0.55], "Ti78": [0.8, 7.4, 4.61], "Ti79": [9.97, 4.86, 4.94], "Ti83": [4.08, 4.96, 8.07], "Ti88": [4.03, 3.53, 0.17], "Ti89": [8.9, 2.22, 3.27], "Ti90": [4.53, 3.87, 3.54], "Ti92": [8.16, 9.61, 6.51], "Ti95": [10.58, 10.93, 0.61], "Ti96": [1.11, 3.59, 3.36], "Ti100": [7.29, 0.18, 2.03], "Ti101": [5.38, 2.47, 7.98], "Ti104": [10.47, 2.05, 5.74], "Ba108": [6.77, 4.55, 5.74]}}]}